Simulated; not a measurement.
{"formula": "C6H22B10Ge2", "space_group": "P2/c", "property": "band gap", "method": {"name": "HSE06, without phonons or spin–orbit coupling, but for the values that name the coupling", "program": "dft", "known_error": "In our tests on crystals of molecules or rare-gas atoms, HSE06's gap was 2 to 4.6 eV narrower than our G₀W₀'s and 3.8 narrower than one measured band gap, though 0.3 above one edge of absorption."}, "notes": ["HSE06's band edges were sought on its k-mesh, at points where the ground state's bands lie at or near their edges, and where its own levels pointed to a narrower gap. So a place that symmetry doesn't fix is usually taken from those bands, and is only rough.", "Coordinates of k are in the reciprocal axes of the conventional cell."], "values": {"band_gap_eV": 5.85, "gap_type": "indirect, but nearly direct", "valence_top_at": "zone-boundary point k = (0.5, 0.5, 0)", "conduction_bottom_at": "near k = (0.5, 0.5, −0.39)", "least_direct_gap_eV": 5.87, "least_direct_gap_at": "near k = (0.47, 0.5, −0.67)", "band_gap_with_spin_orbit_eV": 5.85}, "structure": {"cell": {"a": 6.667, "b": 8.567, "c": 13.669, "beta": 112.08}, "sites": [["Ge", "4g", 0.0122, 0.222, 0.3413], ["B", "4g", 0.0084, 0.2249, 0.8164], ["B", "4g", 0.1292, 0.3921, 0.6645], ["B", "4g", 0.1566, 0.3923, 0.8801], ["B", "4g", 0.2287, 0.5051, 0.2857], ["B", "4g", 0.2334, 0.2889, 0.7866], ["C", "4g", 0.0079, 0.4547, 0.3131], ["C", "4g", 0.2423, 0.1635, 0.13], ["C", "4g", 0.2846, 0.1659, 0.4532], ["H", "4g", 0.0144, 0.1079, 0.8642], ["H", "4g", 0.2186, 0.409, 0.6048], ["H", "4g", 0.1975, 0.1452, 0.0455], ["H", "4g", 0.3115, 0.0562, 0.172], ["H", "4g", 0.2655, 0.4098, 0.9707], ["H", "4g", 0.3503, 0.0611, 0.4311], ["H", "4g", 0.2577, 0.1437, 0.5258], ["H", "4g", 0.3631, 0.2558, 0.1562], ["H", "4g", 0.3758, 0.4168, 0.3091], ["H", "4g", 0.3994, 0.2194, 0.8128], ["H", "4g", 0.4012, 0.2606, 0.4668]], "relaxed_in": "r²SCAN+rVV10", "starting_structure": "a measured one from the Crystallography Open Database"}, "ground_state": {"method": "r²SCAN+rVV10", "program": "dft", "energy_above_hull_meV_per_atom": 78, "band_gap_eV": 5.11, "magnetic_order": "none"}, "notes_on_the_results": {"notes": ["At their nearest, the two edges' k-points lie 0.19 Å⁻¹ apart.", "Spin–orbit coupling doesn't change the gap in r²SCAN on this structure, and so is taken not to change HSE06's.", "The remaining notes are on the crystal's structure and ground state.", "Its volume ends 9% smaller than in the measured structure from which it began. The calculation leaves out thermal and zero-point expansion."]}, "run_times": {"this_property": ["HSE06 single point with band energies (80 atoms, 12 k-points, bands at 9 k-points): 45 s on 32 vCPUs (Intel Xeon).", "r²SCAN single point, 2 runs (80 atoms): 12 s (18 k-points) and 20 s (60 k-points) on 16 vCPUs (Intel Xeon).", "r²SCAN single point with band energies, 3 runs (80 atoms, 18 k-points): from 26 s (bands at 26 k-points) to 52 s (bands at 79 k-points) on 16 vCPUs (Intel Xeon), summing to 1.9 min.", "r²SCAN+SOC single point with band energies (80 atoms, 18 k-points, with a search for the band edges over many further k-points): 36 s on 16 vCPUs (Intel Xeon).", "Together these used 73 vCPU-minutes.", "Of these, the runs added for a study of the band edges with spin–orbit coupling (methods run: r²SCAN, r²SCAN+SOC) used 49 vCPU-minutes.", "A calculation may also rest on runs that weren't added for it."]}}